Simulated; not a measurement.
{"formula": "Ru", "space_group": "P6_3/mmc", "property": "sound speeds, the Debye temperature, and rough estimates of the thermal conductivity", "method": {"name": "Christoffel's equation for sound, starting from the crystal as relaxed in r²SCAN", "program": "dft", "run_in": "r²SCAN", "by_quantity": ["Debye temperature, longitudinal speed of sound, transverse speed of sound: r²SCAN, from the elastic constants"], "in_general": "The elastic constants, from strained cells in the ground state's own method, give the speeds and the Debye temperature. Cahill's model gives the conductivity of a glass, and Slack's formula a rough one for the crystal, with no scattering calculated and the anharmonicity guessed from Poisson's ratio. In our test on 51 measured crystals, with r²SCAN's elastic constants, Slack's was typically off by a factor of 2.6, either way. The ground state's own program gives the stresses. Our own scripts fit the elastic constants to them, and apply the published formulas."}, "structure": {"cell": {"a": 2.704, "c": 4.261}, "sites": [["Ru", "2c", "1/3", "2/3", 0.25]], "relaxed_in": "r²SCAN", "starting_structure": "a measured one from the Crystallography Open Database"}, "values": {"longitudinal_sound_speed_of_a_polycrystal_in_km/s": 7.05, "shear_sound_speed_of_a_polycrystal_in_km/s": 4.1, "Debye_mean_of_the_sound_speeds_in_km/s": 4.54, "highest_sound_speed_in_any_direction_in_km/s": 7.47, "lowest_sound_speed_in_any_direction_in_km/s": 3.99, "acoustic_impedance_of_a_polycrystal_in_MRayl": 87.7, "Debye_temperature_from_the_elastic_constants_in_K": 568, "least_lattice_thermal_conductivity_at_300_K_by_Cahill's_model_in_W/(m_K)": 1.22, "lattice_thermal_conductivity_at_300_K_by_Slack's_formula_in_W/(m_K)": null}, "notes_on_the_results": {"notes": ["Sound, from the elastic constants by the DFT code's r²SCAN: in a polycrystal 7.05 km/s lengthwise and 4.10 in shear, from a bulk modulus of 340 GPa, a shear modulus of 209 GPa and a density of 12.44 g/cm³. Its acoustic impedance is 87.7 MRayl.", "The three waves' speeds in km/s are 7.01, 4.06 and 3.99 along a; 7.47, 3.99 and 3.99 along c. Over all directions they range from 3.99 to 7.47.", "Debye temperature: 568 K, from a mean speed of 4.54 km/s, which is over the single crystal's directions and weights the slowest waves most.", "Cahill's model gives 1.22 W/(m K) at 300 K for the conductivity that its lattice would have as a glass, which is roughly the least that it could have.", "In r²SCAN it is a metal, whose electrons carry and scatter heat, so Slack's estimate is left out."]}, "run_times": {"this_calculation": ["r²SCAN relaxation in a fixed cell for the elastic constants, 4 runs (2 atoms, 17,100 k-points): from 3 s (1 step) to 35 s (3 steps) on 16 vCPUs (AMD EPYC), summing to 66 s."]}}